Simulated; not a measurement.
{"formula": "Cu3Ni2RhO6", "space_group": "C2/m", "property": "relaxed structure and formation energy", "method": {"name": "r²SCAN+U (U = 3 eV on Cu and 2.4 eV on Ni)", "program": "dft", "known_error": "On oxides, oxysalts and halides of mono- and divalent Cu in our tests, each left out of the fit of its elements' energies, it missed measured formation enthalpies by 0.02 eV per atom on average. Its competing phases and elements may have used any of our builds. Put on one zero, their energies agreed within 0.13 meV per atom in nine of ten, but about one magnetic run in fifty ended in another state."}, "notes": ["A learned potential took the relaxation's first steps, and DFT finished it. No distortion of lower symmetry was looked for, except any that an order of spins or orbitals brings, so the crystal may be unstable against one.", "The hull is built from a list of measured and predicted phases of these elements, in the same method. Most of those were relaxed by a learned potential and then loosely by DFT, which in a few left the potential's cell as it was.", "The energies of the metals with a U, and of O₂, F₂ and Cl₂, each have a shift that is fitted to measured formation enthalpies.", "The states at the Fermi level are averaged over about 0.1 eV.", "A label such as Cu1 counts that element's sites, in the structure's order.", "The formation energy is relative to Cu's fitted energy, Ni's fitted energy, fcc Rh and O₂'s fitted energy.", "Our list of phases has no other structure of this formula, so none was compared.", "The calculation leaves out spin–orbit coupling, which is strong on Rh, and can change or remove the moments, and with them the order and any gap.", "r²SCAN+U can choose the wrong magnetic order, or give one to a crystal that really has none."], "caution": "Some of these results are doubtful; see the notes after them.", "structure": {"cell": {"a": 5.184, "b": 9, "c": 5.959, "beta": 106.99}, "sites": [["Cu", "2a", 0, 0, 0], ["Cu", "4g", 0, 0.3422, 0], ["Ni", "4h", 0, 0.1667, 0.5], ["Rh", "2d", 0, 0.5, 0.5], ["O", "4i", 0.1099, 0, 0.3196], ["O", "8j", 0.1043, 0.3358, 0.32]], "relaxed_in": "r²SCAN+U (U = 3 eV on Cu and 2.4 eV on Ni)", "before_relaxation": {"source": "a guess, made by putting other elements into another crystal's structure, and relaxing or resizing it with learned potentials", "space_group": "C2/m", "cell": {"a": 5.172, "b": 8.949, "c": 5.881, "beta": 107.03}, "sites": [["Cu", "2a", 0, 0, 0], ["Cu", "4g", 0, 0.3341, 0], ["Ni", "4h", 0, 0.1668, 0.5], ["Rh", "2d", 0, 0.5, 0.5], ["O", "4i", 0.1008, 0, 0.3216], ["O", "8j", 0.1111, 0.3304, 0.3215]]}}, "values": {"formation_energy_eV_per_atom": -0.927, "energy_above_hull_meV_per_atom": 49, "band_gap_eV": 0.0, "states_at_fermi_level_per_eV_per_atom": 0.4, "unenhanced_sommerfeld_coefficient_mJ_per_K2_per_mol_of_atoms": 0.95, "density_g_per_cm3": 6.33, "volume_Å3_per_atom": 11.08, "magnetic_order": "ferrimagnetic", "kind_of_order_is_decided_in_this_method": true, "net_moment_μB_per_formula_unit": 2.0, "dimensions_of_bonding": 3, "is_polar": false, "nearest_neighbours_Å": {"Cu–O": 1.82, "Rh–O": 1.99, "Ni–O": 2.02}, "neighbours": {"Cu1": "2 O at 1.82 Å (180° apart)", "Cu2": "2 O at 1.82 Å (176° apart) and 1 Cu at 2.84 Å", "Ni": "6 O at 2.02 Å [NiO₆ octahedron, angles 83 to 97°]", "Rh": "6 O at 1.99 Å [RhO₆ octahedron, angles 84 to 96°]", "O1": "1 Cu at 1.82 Å, 1 Rh at 1.99 Å and 2 Ni at 2.02 Å", "O2": "1 Cu at 1.82 Å, 1 Rh at 1.99 Å and 2 Ni at 2.02 Å"}, "shortest_distances_of_other_pairs_Å": {"Ni–Ni": 2.99, "Ni–Rh": 2.99, "Cu–Rh": 3.3, "Cu–Ni": 3.33}, "lowest_mixture_of_other_formulas": [{"formula": "CuO", "space_group": "C2/c", "share_of_atoms": 0.333, "formation_energy_eV_per_atom": -0.813, "structure_is_from": "the Materials Project"}, {"formula": "NiO", "space_group": "Fm-3m", "share_of_atoms": 0.333, "formation_energy_eV_per_atom": -1.234, "structure_is_from": "the Materials Project"}, {"formula": "CuRhO2", "space_group": "R-3m", "share_of_atoms": 0.333, "formation_energy_eV_per_atom": -0.882, "structure_is_from": "the Materials Project"}], "energy_above_that_mixture_meV_per_atom": 49}, "notes_on_the_results": {"notes": ["Through its 6 O, Ni shares edges with 3 Ni and 3 Rh. Through its 6 O, Rh shares edges with 6 Ni. That count leaves out Cu.", "The relaxed crystal is itself among the listed phases, one built by analogy with a form of Li₃Ni₂RhO₆.", "Occupations of the d shells' natural orbitals, out of 1 for each spin, with U = 3 eV on Cu and 2.4 eV on Ni: Cu1, majority 1.00 × 2, 0.99 × 2, 0.90 and minority 1.00 × 2, 0.99, 0.97, 0.79; Cu2, majority 1.00 × 2, 0.99 × 2, 0.90 and minority 1.00 × 2, 0.99, 0.97, 0.80; Ni, majority 1.00 × 3, 0.95 × 2 and minority 1.00 × 3, 0.18, 0.17.", "The electrons with a U may settle in several states, and this is the lowest that a search found in this cell.", "The crystal comes out as a metal with its U, which suits insulators: a U favours moments, and an order of charges or orbitals that would open a gap can be missed."]}, "run_times": {"relaxation_and_ground_state": ["The learned potential PET-OMat, first guess at the structure, which DFT may not use (12 atoms): 9 s on 4 vCPUs (AMD EPYC).", "r²SCAN+U single point, 4 runs (12 atoms, spin-polarised): from 36 s (80 k-points) to 56 s (180 k-points, light settings) on 4 vCPUs (AMD EPYC), summing to 3.3 min.", "r²SCAN+U single point, 2 runs (24 atoms, 80 k-points, spin-polarised, light settings): 24 to 31 s each on 16 vCPUs (AMD EPYC).", "r²SCAN+U search for the lowest filling of the orbitals, 2 runs (12 atoms, 3×3×3 k-mesh, spin-polarised, light settings): 15 to 27 s each on 4 vCPUs (AMD EPYC).", "r²SCAN+U single point, 11 runs (12 atoms): from 10 s (180 k-points, light settings) to 91 s (180 k-points, spin-polarised, light settings) on 4 vCPUs (AMD EPYC), summing to 4.6 min.", "r²SCAN+U single point, 8 runs (spin-polarised): from 13 s (24 atoms, 80 k-points, light settings) to 80 s (24 atoms, 360 k-points) on 16 vCPUs (AMD EPYC), summing to 5.5 min.", "r²SCAN+U relaxation, 4 runs (spin-polarised): from 27 s (12 atoms, 294 k-points, 6 steps) to 59 s (24 atoms, 147 k-points, 5 steps) on 16 vCPUs (AMD EPYC), summing to 3.0 min.", "r²SCAN+U single point with band energies, 3 runs (12 atoms, 720 k-points, spin-polarised): from 25 s (bands at 10 k-points) to 53 s (bands at 492 k-points) on 16 vCPUs (AMD EPYC), summing to 1.8 min.", "Together these used 3.6 vCPU-hours."]}}